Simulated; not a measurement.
{"formula": "LaSbF8", "space_group": "P2_1/m", "property": "Seebeck coefficient against doping and temperature", "of": {"carriers": "holes"}, "method": {"name": "Boltzmann equation at a constant relaxation time, on HSE06's bands with spin–orbit coupling, as our own script fitted them to its levels and r²SCAN's", "program": "The DFT code and BoltzTraP2 26.3.1", "known_error": "In our only tests with gaps over 1 eV in r²SCAN, on three oxides and TiCoSb, whose gaps reach 2.2 eV, it fell short of all 14 measured coefficients, typically by a third."}, "notes": ["BoltzTraP2 interpolated the bands from 86 k-points that symmetry leaves distinct, and misses further points near the edges by about 1 meV.", "Each mass is that of one parabolic band with as many holes and the same conductivity or Seebeck coefficient.", "While one sign of carrier conducts, the coefficient depends on how the relaxation time changes with energy, and not on its length. The second set of values has scattering in proportion to the density of states, which in doped crystals missed measurements by more, nearly always falling short, and sometimes had the wrong sign.", "Doping only moves the Fermi level in the static crystal's bands, which is crude at 10²¹ per cm³. Phonon drag and polarons are left out, and whether the crystal can be so doped or so heated isn't calculated.", "The remaining notes are on the crystal's structure and ground state.", "The gap of a halide in r²SCAN is typically 25 to 35% too narrow, by our tests."], "caution": "Some of these results are doubtful; see the notes after them.", "values": {"net_doping_per_cm3": [1e+18, 1e+19, 1e+20, 1e+21], "seebeck_coefficient_microvolt_per_K": {"300 K": [801, 603, 404, 205], "600 K": [835, 637, 438, 238], "900 K": [866, 668, 470, 271]}, "seebeck_coefficient_with_scattering_by_density_of_states_microvolt_per_K": {"300 K": [792, 594, 396, 203], "600 K": [847, 649, 450, 252], "900 K": [882, 685, 487, 289]}, "seebeck_coefficient_by_axis_microvolt_per_K": {"best conducting": {"300 K": [762, 563, 364, 160], "600 K": [866, 667, 469, 267], "900 K": [890, 692, 493, 294]}, "second": {"300 K": [858, 660, 461, 258], "600 K": [794, 595, 396, 193], "900 K": [821, 622, 424, 223]}, "third": {"300 K": [764, 566, 367, 166], "600 K": [810, 612, 413, 213], "900 K": [864, 665, 467, 272]}}, "conductivity_over_relaxation_time_1e18_per_ohm_m_s": {"300 K": [0.001, 0.01, 0.1, 0.93], "600 K": [0.00062, 0.0062, 0.062, 0.58], "900 K": [0.00048, 0.0048, 0.047, 0.45]}, "conductivity_over_relaxation_time_by_axis_1e18_per_ohm_m_s": {"best conducting": {"300 K": [0.0017, 0.017, 0.17, 1.5], "600 K": [0.0011, 0.011, 0.11, 1.1], "900 K": [0.00093, 0.0093, 0.093, 0.91]}, "second": {"300 K": [0.0012, 0.012, 0.12, 1.3], "600 K": [0.00077, 0.0077, 0.076, 0.68], "900 K": [0.00048, 0.0048, 0.048, 0.43]}, "third": {"300 K": [6.5e-05, 0.00065, 0.0064, 0.055], "600 K": [3.1e-05, 0.00031, 0.0031, 0.028], "900 K": [2.2e-05, 0.00022, 0.0022, 0.021]}}, "fermi_level_below_the_valence_band_top_eV": {"300 K": [-0.2, -0.14, -0.08, -0.02], "600 K": [-0.44, -0.32, -0.2, -0.07], "900 K": [-0.68, -0.5, -0.33, -0.14]}, "conductivity_mass_in_electron_masses": {"300 K": [28, 28, 28, 30], "600 K": [45, 45, 45, 48], "900 K": [59, 59, 59, 62]}, "seebeck_mass_in_electron_masses": {"300 K": [11, 11, 11, 10], "600 K": [7.0, 7.0, 7.0, 6.6], "900 K": [6.0, 6.0, 6.0, 5.8]}, "highest_power_factor_over_relaxation_time_1e10_W_per_m_K2_s": {"300 K": 3.9, "600 K": 3.3, "900 K": 3.3}, "doping_at_that_power_factor_per_cm3": {"300 K": 1e+21, "600 K": 1e+21, "900 K": 1e+21}, "seebeck_coefficient_at_that_power_factor_microvolt_per_K": {"300 K": 205, "600 K": 238, "900 K": 271}, "gap_of_these_bands_eV": 6.41}, "structure": {"cell": {"a": 6.434, "b": 6.782, "c": 7.307, "beta": 105.86}, "sites": [["La", "2e", 0.0855, 0.25, 0.415], ["Sb", "2e", 0.6945, 0.25, 0.8082], ["F", "2e", 0.4591, 0.25, 0.9086], ["F", "2e", 0.5089, 0.25, 0.5567], ["F", "2e", 0.8826, 0.25, 0.0611], ["F", "2e", 0.9497, 0.25, 0.7239], ["F", "4f", 0.1967, 0.5255, 0.6045], ["F", "4f", 0.2839, 0.0296, 0.2035]], "relaxed_in": "r²SCAN", "starting_structure": "a guess, made by putting other elements into another crystal's structure, and relaxing or resizing it with learned potentials"}, "ground_state": {"method": "r²SCAN", "program": "dft", "energy_above_hull_meV_per_atom": 0, "magnetic_order": "none"}, "notes_on_the_results": {"notes": ["The holes are so heavy that they may hop rather than move in bands, which the calculation assumes.", "The bands are r²SCAN's, corrected by a fit to HSE06's own levels at 38 k-points. Near the edges the fit misses a point that is left out of it by about 1 meV, on average.", "The bands have a gap of 6.41 eV, against a gap of 5.07 eV in r²SCAN with spin–orbit coupling. HSE06 places f bands only roughly, so these results would be unreliable if the narrow f bands of La lay near a band edge, which this calculation doesn't tell.", "Within 0.3 eV of their top, the valence bands have maxima at Γ (one valley), at the zone-boundary point k = (0, 0.5, 0) (one valley, 0.04 eV lower), at the zone-boundary point k = (0.5, 0, 0) (one valley, 0.19 eV lower) and at a point near k = (0, 0.2, 0.08) (2 valleys, 0.27 eV lower). Here k is in the reciprocal axes of the conventional cell. Valleys with a barrier of under 15 meV between them count as one.", "The values without an axis are for grains of all orientations side by side. In so low a symmetry the axes are the conductivity's principal ones, which are found anew at each doping and temperature. It can conduct under 5% as well along the third as it does at best, so the coefficient there is of little use.", "The highest power factor is sought among the dopings of 10¹⁷ to 10²¹ per cm³ that give the coefficient the carriers' own sign, and leave the Fermi level within 0.5 eV of the gap. At 300, 600 and 900 K it is still rising at one of those limits."]}, "run_times": {"this_property": ["r²SCAN+SOC single point with band energies, 3 runs (20 atoms, 36 k-points): from 18 s (bands at 8 k-points) to 86 s (bands at 78 k-points) on 16 vCPUs (Intel Xeon), summing to 2.8 min.", "Gaussian-process model of a hybrid's correction to the bands, 3 runs: 2 s each on 4 vCPUs (AMD EPYC), summing to 6 s.", "HSE06+SOC single point with band energies, 3 runs (20 atoms, 18 k-points, light settings): from 79 s (bands at 9 k-points) to 1.9 min (bands at 12 k-points) on 32 vCPUs (Intel Xeon), summing to 4.8 min.", "BoltzTraP2, band interpolation and Boltzmann transport (20 atoms, 13 bands, 86 irreducible k-points): 5 s on 4 vCPUs (AMD EPYC).", "BoltzTraP2, band interpolation and search for valleys (20 atoms, 13 bands, 86 irreducible k-points): 3 s on 4 vCPUs (AMD EPYC).", "Together these used 3.3 vCPU-hours."]}}